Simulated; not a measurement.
{"formula": "Hf2Ti4TaNb2", "space_group": "P-1", "property": "electric field gradients and quadrupole couplings", "method": {"name": "r²SCAN", "program": "dft", "known_error": "In our tests on 74 crystals, 83 quadrupole couplings of various elements lay typically 10% from the measured ones, and within 25% four times in five, though small ones can be far off."}, "notes": ["The gradients are for atoms at rest. Vzz is the tensor's principal value of largest size. A coupling is the size of eQVzz/h, for the isotope's tabulated quadrupole moment Q (Stone, IAEA, INDC(NDS)-0833, 2021). A site's number counts its element's sites in the structure's order.", "Spin–orbit coupling is left out, which can move the gradients at and beside Hf and Ta. In our tests it moved some heavy elements' by next to nothing, and Bi's in Bi₂Se₃ by over half."], "caution": "Some of these results are doubtful; see the notes after them.", "values": {"sites": {"Hf": {"Vzz_1e21_V_per_m2": 16.9, "asymmetry": 0.14, "isotope": "177Hf", "quadrupole_coupling_size_MHz": 1381, "highest_NQR_line_MHz": 295}, "Ti1": {"Vzz_1e21_V_per_m2": 4.91, "asymmetry": 0.51, "isotope": "49Ti", "quadrupole_coupling_size_MHz": 29.3, "highest_NQR_line_MHz": 6.12}, "Ti2": {"Vzz_1e21_V_per_m2": 4.29, "asymmetry": 0.54, "isotope": "49Ti", "quadrupole_coupling_size_MHz": 25.6, "highest_NQR_line_MHz": 5.31}, "Ta": {"Vzz_1e21_V_per_m2": 11.4, "asymmetry": 0.98, "isotope": "181Ta", "quadrupole_coupling_size_MHz": 872, "highest_NQR_line_MHz": 167}, "Nb": {"Vzz_1e21_V_per_m2": -5.2, "asymmetry": 0.61, "Vzz_axis": "at 77° to its shortest bond (to Ti)", "isotope": "93Nb", "quadrupole_coupling_size_MHz": 40.3, "highest_NQR_line_MHz": 6.5}}}, "structure": {"cell": {"a": 5.141, "b": 5.292, "c": 7.276, "alpha": 81.16, "beta": 74.45, "gamma": 62.45}, "sites": [["Hf", "2i", 0.2994, 0.3543, 0.0559], ["Ti", "2i", 0.2545, 0.9078, 0.3185], ["Ti", "2i", 0.3419, 0.6777, 0.6746], ["Ta", "1a", 0, 0, 0], ["Nb", "2i", 0.1798, 0.2673, 0.6122]], "relaxed_in": "r²SCAN", "starting_structure": "a calculated one from the Alexandria database"}, "ground_state": {"method": "r²SCAN", "program": "dft", "energy_above_hull_meV_per_atom": 86, "magnetic_order": "none"}, "notes_on_the_results": {"notes": ["By Löwdin's projections, Nb's d orbitals hold 4.54 electrons, and dxy + dx²−y² − (dxz + dyz)/2 − dz² is +0.01, with z along the axis of Vzz. These counts move charge from anions to cations, so they compare only between sites with like neighbours, and to about 0.03 electron. A positive imbalance makes Vzz more positive, but uneven p orbitals, which aren't counted, often outweigh it.", "At Hf, Ti1, Ti2 and Ta, a coarser mesh of k-points may change the gradient by up to a quarter, or by 0.04 × 10²¹ V/m² where it is small.", "Where the asymmetry is near 1, Vzz's sign and axis say little."]}, "run_times": {"this_property": ["r²SCAN single point with electric field gradients, 2 runs (9 atoms): 35 s (1,248 k-points) and 88 s (2,400 k-points) on 16 vCPUs (AMD EPYC).", "r²SCAN single point (9 atoms, 540 k-points): 27 s on 16 vCPUs (AMD EPYC).", "Together these used 40 vCPU-minutes."]}}